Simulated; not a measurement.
{"formula": "KTb(C2O4)(SO4)·H2O", "space_group": "P2_1/c", "property": "refractive index and optical absorption", "method": {"name": "r²SCAN+rVV10 by independent particles, moved to HSE06's gap, without excitons, local fields, phonons or spin–orbit coupling", "program": "our DFT code", "known_error": "We have no test with 4f electrons held in the core, and in our tests on 54 other crystals with direct gaps over 1.2 eV, it missed the refractive index measured below the gap by 3% on average."}, "notes": ["The 4f electrons of Tb are held in the core, so every transition from or to them is missing, and the real crystal can absorb light below these onsets.", "The remaining notes are on the crystal's structure and ground state.", "Tb is calculated as trivalent, with its 4f electrons held in the core, so their moment and levels are left out. Its PAW file is pslibrary's, regenerated with an added f projector that was set by agreement with VASP.", "Tb's filled 4f level can really lie above the anions' bands, and narrow the gap greatly.", "The gap in r²SCAN+rVV10 is usually too narrow, unless a real 4f level lies inside it."], "structure": {"cell": {"a": 6.518, "b": 8.475, "c": 14.455, "beta": 112.95}, "sites": [["K", "4e", 0.037, 0.1504, 0.3021], ["Tb", "4e", 0.3302, 0.2441, 0.5854], ["H", "4e", 0.0334, 0.0375, 0.9199], ["H", "4e", 0.2678, 0.0341, 0.9158], ["C", "4e", 0.3659, 0.5338, 0.7327], ["C", "4e", 0.4118, 0.0383, 0.7794], ["S", "4e", 0.2631, 0.6657, 0.0274], ["O", "4e", 0.0541, 0.7432, 0.961], ["O", "4e", 0.175, 0.0938, 0.9434], ["O", "4e", 0.2172, 0.0511, 0.1705], ["O", "4e", 0.2461, 0.006, 0.5027], ["O", "4e", 0.2637, 0.1284, 0.7236], ["O", "4e", 0.3001, 0.6879, 0.1333], ["O", "4e", 0.3479, 0.6088, 0.8037], ["O", "4e", 0.3943, 0.5533, 0.3449], ["O", "4e", 0.4502, 0.7366, 0.0082]], "relaxed_in": "r²SCAN+rVV10", "starting_structure": "a calculated one from the Materials Project"}, "values": {"refractive_index_at_long_wavelengths": 1.64, "electronic_permittivity": 2.7, "refractive_index_at_589_nm": 1.66, "refractive_index_at_589_nm_by_polarisation": {"at 4° from a": 1.64, "along b": 1.66, "nearly perpendicular to the ab plane": 1.68}, "birefringence_at_long_wavelengths": 0.04, "birefringence_at_589_nm": 0.046, "abbe_number": 58, "onset_of_direct_absorption_at_1_per_μm_eV": 5.21, "onset_above_band_gap_eV": 0.15, "onset_of_direct_absorption_at_10_per_μm_eV": 6.47, "direct_absorption_at_589_nm_per_μm": 0, "efficiency_of_an_ideal_solar_cell_0.5_μm_thick_by_direct_absorption_percent": 0.0}, "ground_state": {"method": "r²SCAN+rVV10", "program": "our DFT code", "energy_above_hull_meV_per_atom": 15, "magnetic_order_without_4f_moments": "none"}, "notes_on_the_results": {"notes": ["Every transition is moved up by 1.30 eV, which makes the least direct gap 5.06 eV, as in HSE06. That is also its band gap.", "The transition across r²SCAN+rVV10's least direct gap, at Γ, is forbidden or nearly so: its Kane energy 2|p|²/m is under 0.01 eV. The first transition at that point whose mean Kane energy is 1 eV or more lies 1.51 eV higher.", "Some polarisation reaches 1 per μm at 5.19 eV, and at 5.45 eV all of them do, a spread of 0.26 eV. The first polarisation lies along b and the last at 16° from a, 90° apart.", "Up to 12 eV, the mean ε₂, smoothed by 0.1 eV, has 6 peaks, of which the lowest in energy and the most prominent are 0.42 at 5.7 eV, 1.6 at 7.0 eV, 2.9 at 9.6 eV and 3.1 at 10.2 eV.", "The onsets share the error of HSE06's gap. In our tests on crystals other than halides to which it gave 4 to 6 eV, HSE06 missed 14 measured band gaps by 0.4 eV on average, nearly always too narrow, and 28 edges of absorption by as much, either way."]}, "run_times": {"this_property": ["Our DFT code, HSE06 single point with band energies (64 atoms, 8 k-points, bands at 4 k-points): 6.6 min on 32 vCPUs (Intel Xeon).", "Our DFT code, r²SCAN+rVV10 single point with independent-particle optics (64 atoms, 30 k-points, 368 bands, k·p interpolation between the k-points): 2.3 min on 16 vCPUs (Intel Xeon).", "Our DFT code, r²SCAN+rVV10 single point with independent-particle optics (64 atoms, 30 k-points, 1 k-point for the optics, 122 empty bands): 50 s on 16 vCPUs (Intel Xeon).", "Together these used 4.4 vCPU-hours."]}}